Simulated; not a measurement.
{"formula": "Ca2LaRuO6", "space_group": "P2_1/c", "property": "band gap and magnetic moments under pressure", "method": {"name": "r²SCAN, from cells of slightly less and more volume with the shape and atoms relaxed, at 0 K", "program": "dft", "known_error": "In our tests of r²SCAN on nine mostly stiff crystals without moments, the gap's dE/d ln V was on average 1.0 eV from the measured one and its dE/dP 7 meV per GPa, though a soft crystal's error per GPa can be many times that, and those tests say nothing of a magnet's slopes."}, "notes": ["The remaining notes are on the crystal's structure and ground state.", "r²SCAN can choose the wrong magnetic order, or give one to a crystal that really has none."], "caution": "The crystal's structure or ground state is in some doubt; see the notes after the results.", "structure": {"cell": {"a": 5.597, "b": 5.959, "c": 9.906, "beta": 124.62}, "sites": [["Ca", "4e", 0.2504, 0.0525, 0.736], ["La", "2a", 0, 0, 0], ["Ru", "2d", 0.5, 0, 0.5], ["O", "4e", 0.1571, 0.0733, 0.2791], ["O", "4e", 0.2567, 0.6701, 0.0454], ["O", "4e", 0.4196, 0.228, 0.0834]], "relaxed_in": "r²SCAN", "starting_structure": "a guess, made by putting other elements into a known structure and scaling its cell"}, "values": {"gap_slope_with_pressure_meV_per_GPa": -7.9, "gap_slope_with_log_volume_eV": 1.05, "least_direct_gap_slope_with_log_volume_eV": 1.05, "log_moment_slope_with_log_volume": 0.09, "hydrostatic_bulk_modulus_GPa": 132}, "ground_state": {"method": "r²SCAN", "program": "dft", "energy_above_hull_meV_per_atom": 83, "band_gap_eV": 1.55, "magnetic_order": "antiferromagnetic"}, "notes_on_the_results": {"notes": ["With 2% less and more volume (steps of 0.02 in ln V), and the shape and atoms relaxed, in the same magnetic order, the pressure changes by +2.76 and −2.52 GPa, which is a bulk modulus of 132 GPa. Each 1% of volume changes a by 0.30%, b by 0.29% and c by 0.39%, and the angles too.", "The r²SCAN gap changes by −22 meV when squeezed and by +20 meV when stretched, so dE/d ln V is 1.05 eV and dE/dP is −7.9 meV per GPa.", "The gap stays direct, so the least direct gap has nearly the same slope.", "The integral of the spin density's size, which is 0.30 μB per atom, changes by −0.19% when squeezed and by +0.18% when stretched, so d ln m/d ln V is 0.09.", "The remaining notes are on the crystal's structure and ground state.", "The crystal lies 83 meV per atom above another structure of this formula, one from the Materials Project in space group Pc.", "Without a U, the gap in r²SCAN of a compound with moments on an open d shell can be several times too narrow.", "The ground state leaves out spin–orbit coupling, which is strong on Ru, and can change or remove the moments, and with them the order and any gap."]}, "run_times": {"this_property": ["r²SCAN relaxation in a fixed cell, 9 runs (40 atoms, 80 k-points, spin-polarised): from 44 s to 3.1 min (both of those: 3 steps) on 16 vCPUs, summing to 17 min.", "r²SCAN single point with band energies, 3 runs (40 atoms, 80 k-points, bands at 35 k-points, spin-polarised): 84 s to 2.8 min each on 16 vCPUs (Intel Xeon), summing to 5.8 min.", "Together these used 6.2 vCPU-hours."]}}